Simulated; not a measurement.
{"formula": "CePt5", "space_group": "P6/mmm", "property": "phonon-limited electrical resistivity", "method": {"name": "An attempt at harmonic phonons and their coupling to the electrons by linear response in r²SCAN, without spin–orbit coupling", "program": "dft", "known_error": "In our tests, several metals that have been made had an imaginary phonon in PBEsol, and of the 48 that didn't, three had one in r²SCAN."}, "notes": ["The run wasn't on the structure given, but on the one to which it relaxes again in r²SCAN without moments.", "The remaining notes are on the crystal's structure and ground state.", "r²SCAN leaves the 4f electron of trivalent Ce at the Fermi level, which can make an insulator a metal. A partly filled 4f shell has several states in r²SCAN, and a calculation can end in one that is up to 0.1 eV per atom above the lowest.", "r²SCAN can give a metal moments that are too large, or that the real one lacks, and can choose the wrong order."], "caution": "The crystal's structure or ground state is in some doubt; see the notes after the results.", "values": {"resistivity_300K_microohm_cm": null}, "structure": {"cell": {"a": 5.383, "c": 4.409}, "sites": [["Ce", "1a", 0, 0, 0], ["Pt", "2c", "1/3", "2/3", 0], ["Pt", "3g", 0.5, 0, 0.5]], "relaxed_in": "r²SCAN", "starting_structure": "a measured one from the Crystallography Open Database"}, "ground_state": {"method": "r²SCAN", "program": "dft", "energy_above_hull_meV_per_atom": 0, "magnetic_order": "antiferromagnetic"}, "notes_on_the_results": {"notes": ["No value is given. The ground state has moments, which a run in PBEsol didn't keep, and this calculation is of the crystal without them. r²SCAN treats the f electrons of Ce as ordinary band electrons, which is wrong where they are nearly localised.", "In r²SCAN it has an imaginary harmonic phonon, of 0.9i meV at q = (0, 0, 0.33) in the reciprocal axes of the cell that is given, which is small enough to be an error of the meshes or the functional. In that phonon, Pt has 100% of the atoms' mean square displacement. That displacement is 100% in the plane of a and b. Of the mean square motion between Pt and its nearest neighbours (Pt), nearly all is across the bonds. The interpolated phonons have a larger imaginary one, of 1.4i meV, which may be a real instability or the interpolation's fault. There were 2 runs, in which the phonons' mesh, the k-points and the Fermi surface's mesh stood for supercells of the following widths. At 13, 40 and 88 Å, a calculated phonon was imaginary, at 1.6i meV. At 13, 53 and 88 Å, a calculated phonon was imaginary, at 0.9i meV.", "The remaining notes are on the crystal's structure and ground state.", "Learned potentials relaxed some other structures of this formula and put them higher, and DFT didn't calculate them, so one may still be lower."]}, "run_times": {"this_property": ["r²SCAN single point, 2 runs (6 atoms): 4 s (5×5×5 k-mesh) and 13 s (891 k-points) on 4 vCPUs (Intel Xeon).", "r²SCAN relaxation (6 atoms, 441 k-points, 5 steps): 15 s on 4 vCPUs (Intel Xeon).", "r²SCAN DFPT electron–phonon coupling with its ground state, Boltzmann resistivity and Eliashberg equations, completed despite an imaginary phonon, 2 runs (6 atoms, 3×3×3 q-mesh, 20×20×20 fine k- and q-mesh): 19 min (9×9×9 k-mesh) and 32 min (12×12×12 k-mesh) on 60 vCPUs (Intel Xeon).", "Together these used 52 vCPU-hours."]}}